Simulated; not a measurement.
{"formula": "Ca3NiGa3Ge2", "space_group": "P-62m", "property": "orbital make-up of the electronic states", "method": {"name": "r²SCAN, with Löwdin's projections of the states", "program": "our DFT code", "known_error": "In our tests on 61 crystals, our DFT code and VASP agreed within 0.05 eV on a centre and 1 point on a share nine times in ten, but another choice of orbitals often changes a share by 10 to 60% of itself, and typically moves a centre by 0.1 eV, or by 0.3 for an early metal's d and 0.7 for a metal's p."}, "notes": ["Our DFT code projects the states on free atoms' orbitals, made orthogonal by Löwdin's method, and our own script averages over energy, so counts and shares are approximate.", "A shell's centre is the mean energy of the middle 80% of its filled states, over all its element's atoms, and its marks are the means around their 10% and 90% points. Its count includes its share of the bonds, so a formally empty shell has one too.", "Energies are from the Fermi level, and states are counted down to −12 eV, or −17 for Ga 4s, Ga 4p, Ge 4s and Ge 4p. A shell may have gaps between its marks, so its centre is a mean and needn't be a level. Weight in a distant band can pull a mark far out, and the centre too.", "Densities of states are of both spins, and are converged to about 5%, except beside narrow peaks and in dips. Those at the Fermi level are averaged over about 0.1 eV, so beside a steep edge they take in its tail.", "The rest of the states lies in shells that aren't named, such as most elements' outer s, or in no orbital, as between the atoms. Most metals' empty p shells aren't projected on, so their neighbours' counts and shares take in part of that weight.", "The empty d shell of Ca is projected on for the shares, and not for the counts.", "The d shell of Ca is wide enough to take in part of the neighbours' states, so its weight at the Fermi level can be too high."], "values": {"filled_shells": {"Ni 3d": {"electrons_per_atom": 8.9, "centre_eV": -1.52, "lower_mark_eV": -2.3, "upper_mark_eV": -0.9}, "Ga 4s": {"electrons_per_atom": 1.2, "centre_eV": -6.21, "lower_mark_eV": -9.4, "upper_mark_eV": -2.2}, "Ga 4p": {"electrons_per_atom": 2.5, "centre_eV": -2.89, "lower_mark_eV": -7.9, "upper_mark_eV": -0.4}, "Ge 4s": {"electrons_per_atom": 1.5, "centre_eV": -8.11, "lower_mark_eV": -9.7, "upper_mark_eV": -3.7}, "Ge 4p": {"electrons_per_atom": 3.5, "centre_eV": -1.98, "lower_mark_eV": -5.4, "upper_mark_eV": -0.5}}, "states_at_the_fermi_level_per_eV_per_atom": 0.27, "mean_states_per_eV_per_atom_in_ranges_from_the_fermi_level": {"−1.5 to 0 eV": 0.82, "−0.3 to 0 eV": 0.48, "0 to 0.3 eV": 0.22, "0 to 1.5 eV": 0.27}, "shares_at_the_fermi_level_percent": {"Ga 4p": 29, "Ge 4p": 27, "Ca 3d": 23, "Ni 3d": 8, "Ga 4s": 6, "Ge 4s": 1, "the rest": 6}, "states_at_the_fermi_level_per_eV_per_atom_of_its_element": {"Ca 3d": 0.19, "Ni 3d": 0.21, "Ga 4s": 0.049, "Ga 4p": 0.24, "Ge 4s": 0.007, "Ge 4p": 0.33}}, "structure": {"cell": {"a": 6.909, "c": 4.276}, "sites": [["Ca", "3f", 0.414, 0, 0], ["Ni", "1a", 0, 0, 0], ["Ga", "3g", 0.7715, 0, 0.5], ["Ge", "2d", "1/3", "2/3", 0.5]], "relaxed_in": "r²SCAN", "starting_structure": "a calculated one from the Alexandria database"}, "ground_state": {"method": "r²SCAN", "program": "our DFT code", "energy_above_hull_meV_per_atom": 77, "magnetic_order": "none"}, "notes_on_the_results": {"notes": ["Within 1.5 eV of the Fermi level the density of states, per eV and atom and averaged over about 0.1 eV, is highest (1.60) at −1.35 eV. It stays above half of that from −1.98 to −1.02 eV, which reaches beyond those 1.5 eV. Within 1.5 eV of the Fermi level it is lowest (0.17) at +0.65 eV."]}, "run_times": {"this_property": ["Our DFT code, r²SCAN single point with density of states, 2 runs (9 atoms, 288 k-points, 1,815-point k-mesh for the density of states): 50 to 85 s each on 4 vCPUs.", "Of these, the runs added for the analysis of the shells (methods run: r²SCAN) used 5.7 vCPU-minutes.", "Of these, the runs added for the analysis of the Fermi level (methods run: r²SCAN) used 3.3 vCPU-minutes.", "A calculation may also rest on runs that weren't added for it."]}}